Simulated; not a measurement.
{"formula": "Sr3Au2Zn2P4", "space_group": "P-3m1", "property": "plasma frequency and Fermi velocity", "method": {"name": "r²SCAN", "program": "The DFT code and BoltzTraP2 26.3.1", "known_error": "In our tests on 28 metals, its plasma frequencies missed the measured ones by 13% in the median and were mostly too high, most of all in the magnets Fe and FeSn, at 1.7 and 2.6 times the measured."}, "caution": "Some of these results are doubtful; see the notes after them.", "values": {"plasma_frequency_eV": null, "rms_fermi_velocity_1e5_m_per_s": null, "resistivity_times_mean_free_path_1e-16_ohm_m2": null}, "structure": {"cell": {"a": 4.255, "c": 15.543}, "sites": [["Sr", "1a", 0, 0, 0], ["Sr", "2c", 0, 0, 0.2773], ["Au", "2d", "1/3", "2/3", 0.1388], ["Zn", "2d", "1/3", "2/3", 0.5582], ["P", "2d", "1/3", "2/3", 0.3996], ["P", "2d", "1/3", "2/3", 0.8613]], "relaxed_in": "r²SCAN", "starting_structure": "a calculated one, made by putting other elements into a structure from the Materials Project or the Crystallography Open Database and relaxing it with the learned potential PET-OMat"}, "ground_state": {"method": "r²SCAN", "program": "dft", "energy_above_hull_meV_per_atom": 21, "magnetic_order": "none"}, "notes_on_the_results": {"notes": ["The sums over the Fermi surface are at 300 K, without spin–orbit coupling. The plasma frequency is Drude's, unscreened. All electrons are taken to have one mean free path λ, which isn't calculated. Correlations that make electrons heavier are left out. The figures below failed a check, so they are only a guide, and aren't given as values.", "The plasma frequency is 1.15 eV in the ab plane and 0.25 along c, with a root mean square of 0.95. The root-mean-square velocity is 4.00 × 10⁵ m/s. On their own k-mesh, these sums have 0.048 states per eV and atom at the Fermi level.", "The resistivity times λ is 187 × 10⁻¹⁶ Ω m² in the ab plane and 1500 along c, with a harmonic mean of 264. A product of over 999 isn't given as a value, since it is only rough, and the k-mesh's noise can make it far too low.", "These figures aren't settled: between the two densest k-meshes that were used, the lowest, the middle and the highest plasma frequency differ by 0.06, 0.11 and 0.11 eV, and their root mean square by 10%.", "These figures fail our check of the slopes at some points, where the interpolated ones are about 7% too shallow.", "The remaining notes are on the crystal's structure and ground state.", "The ground state's bands, in r²SCAN, touch or overlap only slightly, and that functional can close a real gap."]}, "run_times": {"this_property": ["r²SCAN single point with band energies (11 atoms, 225 k-points, bands at 42 k-points): 15 s on 4 vCPUs (AMD EPYC).", "r²SCAN single point with band energies, 23 runs (11 atoms, 225 k-points): from 10 s (bands at 101 k-points) to 46 s (bands at 1,630 k-points) on 16 vCPUs (AMD EPYC), summing to 12 min.", "BoltzTraP2, band interpolation and Boltzmann transport, 5 runs (11 atoms, 7 bands): from 4 s (42 irreducible k-points) to 27 s (1,693 irreducible k-points) on 4 vCPUs (AMD EPYC), summing to 47 s.", "BoltzTraP2, band interpolation and Boltzmann transport, 2 runs (11 atoms, 7 bands): 1.8 min (5,379 irreducible k-points) and 13 min (13,046 irreducible k-points) on 32 vCPUs.", "Together these used 11 vCPU-hours."]}}